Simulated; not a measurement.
{"material": "amorphous In₂O₃", "defect": "Pd in place of In", "method": "These results are calculated by density functional theory, in the hybrid HSE06 unless a key names another functional. The film is modelled by 6 periodic cells, with no surface, which were chosen from 8 for a low energy and a wide gap. First the learned potential PET-MAD-S 1.6 quenched them from the melt at about 60 K/ps, with springs to keep hot anions from pairing. r²SCAN then aged each by keeping whichever of over 100 local disturbances lowered it, and r²SCAN+rVV10 relaxed it to zero stress. Plain r²SCAN then relaxed its atoms once more. Each site is a random In atom of a cell. The film only relaxes about the defect, and isn't melted or annealed with it, so an impurity that was there during growth may be bonded otherwise. Our plane-wave PAW DFT code relaxed each charge at fixed volume and spin, first in r²SCAN (500 eV) from distorted starts and from the neighbouring charges' structures, and then in HSE06 (450 eV) from the best of those, at the k-point (¼, ¼, ¼), with Γ too for the band edges. Spin–orbit coupling and zero-point motion are left out. Charged cells have Kumagai and Oba's correction, and vertical levels that of Gake et al., both in our own code, with the film's dielectric constants from perturbation theory in r²SCAN, at Γ in one to three of its cells.", "known_error": "In our tests, mostly on vacancies, H and main-group guests in oxides and nitrides, a site's thermodynamic level in HSE06 moved by 0.05 eV in VASP at the same structures (root mean square), by 0.2 in a cell four times as large, and by 0.2 with 60% more starts, which moved a mean of six sites by 0.1. Most hardly moved, and a few by 1 eV or more. Those starts moved HSE06's vertical levels by 0.4 eV, and formation energies in both HSE06 and r²SCAN by 0.2, apart from two sites in Si₃N₄. Where we compared them, HSE06's gaps of such cells lay from about 1.5 eV under measured ones (SiO₂ and AlN) to about 1 over (Nb₂O₅), so whether a level near an edge is in a real film's gap isn't settled.", "check_against_measurements": "In HSE06, eleven vertical levels in amorphous oxides were 0.9 eV from measured absorption, photoemission and detrapping energies (root mean square), which misses our bar of 0.6, though an absorption also has the attraction that these leave out. The error in a change was 1.2 eV, against 2.1 for predicting none. HSE06's thermodynamic levels in two silicate glasses failed against redox potentials in melts: under 80% of pairs were in order, and changes were worse than predicting none. A melt compensates each charge and these cells don't, and the errors follow the defect's charge, by about 1 eV for each unit.", "definitions": "A level is the Fermi level at which two relaxed charges are equal in energy, whatever barrier lies between them. A vertical level keeps the atoms of its first charge, and has no attraction between electron and hole. Each method's edges are its own highest filled and lowest empty levels of the same cell with nothing added. They can be tail states, and they and the film's own traps can lie on the miscoordinated atoms that a fast quench leaves. U is the level at which a charge gains an electron less that at which it loses one. It is given only at sites where every carrier is on or beside the defect, and the spin on the Pd changes in both steps with no bond between anions made or broken, so its mean needn't be the difference of the mean levels. A carrier counts as spread if under about half of it lies in a sphere of 15 atoms' volume. So small a cell can't hold a shallow, hydrogen-like state. A state with no unpaired electron is spin-restricted. Each method has its own state of each charge, which is the lowest that it found, except that one with a spread carrier has to be 0.7 eV lower to count, and one with a carrier trapped elsewhere 0.5 eV. Charges that weren't tried can be lower, as the film itself can trap further carriers. A bond is any contact within 0.45 Å of the covalent radii's sum that no third atom bridges at over 80°. Formation energies have the Fermi level at the method's own valence edge, and exchange atoms with fcc Pd and tetragonal In. They leave out what the glass itself gained, where undoing the defect shows a gain. If the Pd held all the change, its formal valence would be the charge plus 3. An atom's spin or share is that in its Voronoi cell.", "charges_tried": ["+1", "0", "−1", "−2", "−3"], "site": "1 of 6", "place_angstrom": [7.63, 8.54, 10.56], "bonds_of_the_In_that_was_there_in_r2scan": "O at 2.04, O at 2.11, O at 2.15, O at 2.22, O at 2.35, O at 2.49 Å", "the_host_cells_atoms_by_number_of_bonds_in_r2scan": {"In": {"5": 13, "6": 28, "7": 1}, "O": {"3": 12, "4": 51}}, "structure_before_relaxing_made_from_the_r2scan_host": {"lattice_angstrom": [[11.032, 0.12, -0.12], [0.121, 11.403, -0.137], [-0.122, -0.139, 10.785]], "positions_angstrom": {"In1": [1.84, 6.7, 9.29], "In2": [9.65, 4.87, 6.31], "In3": [7.88, 2.33, 7.94], "In4": [6.54, 10.0, 7.52], "In5": [6.27, 4.1, 5.9], "In6": [9.14, 10.82, 5.7], "In7": [10.49, 5.0, 2.98], "In8": [1.48, 9.78, 8.03], "In9": [4.71, 3.44, 9.56], "In10": [9.07, 2.32, 4.21], "In11": [1.3, 7.07, 5.53], "In12": [3.9, 9.38, 10.35], "In13": [7.4, 5.58, 8.67], "In14": [5.98, 8.79, 2.44], "In15": [9.4, 11.39, 9.0], "In16": [10.43, 6.89, 0.0], "In17": [6.09, 0.4, -0.04], "In18": [8.51, 10.86, 2.52], "In19": [4.2, 5.75, 4.13], "In20": [5.63, 0.68, 4.68], "In21": [3.38, 11.33, 2.55], "In22": [8.11, 2.72, 0.98], "In23": [0.84, 10.87, 4.02], "In24": [10.73, 3.53, 9.24], "In25": [0.56, 1.65, 6.93], "In26": [2.47, 4.25, 6.71], "In27": [9.64, 7.98, 3.02], "In28": [0.61, 9.61, 0.47], "In29": [5.18, 3.11, 2.17], "In30": [4.46, 6.92, 7.6], "In31": [0.08, 1.75, 1.26], "In32": [7.37, 5.61, 2.56], "In33": [3.83, 9.44, 5.34], "In34": [2.07, 2.82, 3.87], "In35": [2.38, 7.63, 2.38], "In36": [2.73, 0.99, 10.05], "In37": [7.23, 7.51, 5.22], "In38": [3.84, 1.33, 7.13], "In39": [9.63, 8.28, 7.76], "In40": [2.28, 4.39, 0.65], "In41": [5.04, 6.34, 0.45], "O42": [11.32, 8.32, 9.04], "O43": [1.25, 2.34, 10.48], "O44": [8.19, 3.18, 5.94], "O45": [7.68, 1.35, 9.94], "O46": [2.03, 0.44, 7.96], "O47": [2.35, 4.81, 4.66], "O48": [10.49, 6.82, 6.45], "O49": [4.59, 5.3, 6.25], "O50": [3.22, 8.25, 8.75], "O51": [1.77, 9.74, 2.3], "O52": [2.76, 11.08, 4.61], "O53": [3.21, 3.07, 8.21], "O54": [5.43, 2.2, 6.05], "O55": [7.74, 0.29, 7.35], "O56": [4.25, 8.27, 1.21], "O57": [9.4, 1.28, 2.34], "O58": [3.17, 7.62, 4.33], "O59": [4.07, -0.02, 0.77], "O60": [2.27, 2.23, 5.83], "O61": [5.77, 9.8, 9.49], "O62": [5.76, 6.7, 9.25], "O63": [0.51, 6.91, 3.53], "O64": [2.31, 6.27, 7.27], "O65": [6.32, 3.76, 8.32], "O66": [4.71, 1.2, 9.24], "O67": [3.56, 5.47, -0.8], "O68": [9.75, 8.83, 0.98], "O69": [7.11, 10.25, 1.09], "O70": [8.75, 7.01, 9.4], "O71": [9.45, 6.16, 1.63], "O72": [8.15, 9.0, 6.35], "O73": [1.39, 7.55, 0.58], "O74": [6.29, 4.51, 0.84], "O75": [9.89, 3.36, 0.29], "O76": [3.86, 2.96, 0.55], "O77": [7.71, 0.51, 4.41], "O78": [5.44, 8.33, 6.4], "O79": [8.49, 3.82, 2.78], "O80": [10.48, 10.32, 7.35], "O81": [6.51, 1.6, 1.68], "O82": [0.45, 3.77, 7.38], "O83": [7.8, 9.0, 3.48], "O84": [1.85, 9.01, 6.16], "O85": [5.81, 4.33, 3.77], "O86": [10.61, 3.81, 4.65], "O87": [10.48, 0.92, 5.24], "O88": [7.49, 5.86, 6.55], "O89": [0.61, 5.17, 10.15], "O90": [10.02, 1.73, 8.23], "O91": [4.06, 1.83, 3.42], "O92": [5.01, 10.98, 6.34], "O93": [8.71, 6.36, 4.12], "O94": [8.34, 9.6, 8.96], "O95": [6.86, 7.3, 1.11], "O96": [2.03, 10.34, 10.03], "O97": [5.9, 6.99, 3.65], "O98": [10.11, 9.96, 3.85], "O99": [1.35, 1.07, 2.79], "O100": [1.04, 3.75, 2.24], "O101": [5.05, 10.3, 3.54], "O102": [3.52, 5.69, 2.01], "O103": [8.98, 4.29, 8.34], "O104": [10.66, 11.5, -0.05], "Pd105": [7.63, 8.54, 10.56]}}, "gap_in_hse06_ev": 2.2, "gap_in_r2scan_ev": 1.18, "levels": [{"charges": "+1/0", "above_valence_edge_in_hse06_ev": 1.21, "below_conduction_edge_in_hse06_ev": 0.99, "above_valence_edge_in_r2scan_ev": 0.75}, {"charges": "0/−1", "above_valence_edge_in_hse06_ev": 1.74, "below_conduction_edge_in_hse06_ev": 0.45, "above_valence_edge_in_r2scan_ev": 1.17}, {"charges": "−1/−2", "above_valence_edge_in_hse06_ev": 3.44, "below_conduction_edge_in_hse06_ev": -1.25, "notes_on_hse06": ["Here it lies above the conduction edge, so charge −2 is at best metastable."]}, {"charges": "−2/−3", "above_valence_edge_in_hse06_ev": null, "below_conduction_edge_in_hse06_ev": null, "notes_on_hse06": ["Here there is no value, as a carrier is spread over the cell at charge −3."]}], "vertical_levels": [{"from_charge": "0", "to_charge": "+1", "above_valence_edge_in_hse06_ev": -0.01, "below_conduction_edge_in_hse06_ev": 2.21, "notes_on_hse06": ["Here it lies within the valence band."]}, {"from_charge": "0", "to_charge": "−1", "above_valence_edge_in_hse06_ev": 3.09, "below_conduction_edge_in_hse06_ev": -0.89, "notes_on_hse06": ["Here it lies within the conduction band."]}, {"from_charge": "−1", "to_charge": "0", "above_valence_edge_in_hse06_ev": 0.14, "below_conduction_edge_in_hse06_ev": 2.06}, {"from_charge": "−2", "to_charge": "−1", "above_valence_edge_in_hse06_ev": 2.15, "below_conduction_edge_in_hse06_ev": 0.05}], "u_by_charge_in_hse06_ev": {"0": 0.54, "−1": 1.7}, "states_in_hse06": [{"charge": "+1", "unpaired_electrons": 0, "carriers": "on or beside the defect", "lowest_of_the_charges_tried_at_fermi_levels": "below 1.21 eV", "formation_energy_in_r2scan_ev": 2.92, "correction_included_in_hse06_ev": 0.12, "bonds_of_the_added_Pd": "O at 1.92, O at 1.98, O at 2.04, O at 2.05, O at 2.05, O at 2.07 Å", "other_minima": [{"uncorrected_energy_over_this_in_hse06_ev": 0.67, "unpaired_electrons": 2}], "unpaired_electrons_tried_in_either_method": [0, 2, 4], "starts": {"HSE06": 2, "r²SCAN": 18}, "largest_force_ev_per_angstrom": 0.018, "relaxed_positions_of_atoms_that_moved_over_0.15_angstrom": {"In9": [4.72, 3.9, 9.45], "O53": [3.38, 2.97, 8.23], "O61": [5.99, 9.16, 9.48], "O62": [5.5, 6.06, 9.21], "O66": [4.69, 0.48, 9.07], "O67": [3.38, 5.53, -0.66], "O68": [9.55, 8.79, 0.85], "O69": [7.17, 10.29, 0.9], "O70": [8.53, 7.17, 9.43], "O73": [1.23, 7.56, 0.64], "O74": [6.25, 4.69, 0.97], "O76": [4.04, 2.99, 0.34], "O84": [1.93, 8.93, 6.26], "O94": [8.42, 9.68, 9.1], "O95": [6.86, 7.49, 1.0]}}, {"charge": "0", "unpaired_electrons": 1, "carriers": "on or beside the defect", "lowest_of_the_charges_tried_at_fermi_levels": "above 1.21 eV and below 1.74 eV", "formation_energy_in_r2scan_ev": 3.67, "bonds_of_the_added_Pd": "O at 1.95, O at 2.04, O at 2.04, O at 2.06, O at 2.28 Å", "atoms_with_most_spin": [{"atom": "Pd105", "spin": 0.66}, {"atom": "O68", "spin": 0.2, "from_the_added_atom_angstrom": 2.3, "bonds": "In at 2.19, In at 2.19, In at 2.26, Pd at 2.28 Å"}], "unpaired_electrons_tried_in_either_method": [1, 3], "starts": {"HSE06": 2, "r²SCAN": 14}, "largest_force_ev_per_angstrom": 0.027, "relaxed_positions_of_atoms_that_moved_over_0.15_angstrom": {"O47": [2.44, 4.71, 4.6], "O61": [5.67, 9.93, 9.35], "O69": [7.17, 10.18, 0.97], "O94": [8.38, 9.6, 9.13], "Pd105": [7.77, 8.51, 10.62]}}, {"charge": "−1", "unpaired_electrons": 0, "carriers": "on or beside the defect", "lowest_of_the_charges_tried_at_fermi_levels": "above 1.74 eV", "formation_energy_in_r2scan_ev": 4.84, "correction_included_in_hse06_ev": 0.05, "bonds_of_the_added_Pd": "O at 1.95, O at 2.03, O at 2.06, O at 2.12 Å", "other_minima": [{"uncorrected_energy_over_this_in_hse06_ev": 0.76, "unpaired_electrons": 2}], "unpaired_electrons_tried_in_either_method": [0, 2], "starts": {"HSE06": 2, "r²SCAN": 14}, "largest_force_ev_per_angstrom": 0.032, "relaxed_positions_of_atoms_that_moved_over_0.15_angstrom": {"In8": [1.45, 9.91, 8.15], "In11": [1.14, 7.42, 5.67], "In18": [8.47, 10.96, 2.34], "In22": [8.06, 2.84, 0.89], "In23": [0.72, 10.69, 3.81], "In27": [9.78, 8.11, 3.31], "In32": [7.44, 5.73, 2.69], "In34": [2.17, 2.66, 3.81], "O42": [11.26, 8.27, 9.17], "O47": [2.55, 4.56, 4.54], "O48": [10.45, 6.85, 6.62], "O50": [3.27, 8.06, 9.0], "O51": [2.01, 9.7, 2.23], "O52": [2.63, 10.94, 4.55], "O53": [3.34, 3.23, 8.09], "O57": [9.35, 1.41, 2.28], "O61": [5.54, 10.05, 9.31], "O62": [5.64, 6.46, 9.19], "O63": [0.6, 6.83, 3.7], "O66": [4.67, 1.34, 9.29], "O68": [10.3, 9.87, 2.15], "O69": [7.12, 10.12, 0.96], "O71": [9.59, 6.48, 1.77], "O73": [1.18, 7.58, 0.76], "O74": [6.21, 4.33, 0.56], "O79": [8.52, 3.96, 2.67], "O80": [10.47, 10.32, 7.52], "O83": [7.93, 9.15, 3.51], "O84": [2.21, 8.95, 6.56], "O94": [8.32, 9.57, 9.17], "O98": [10.68, 9.36, 4.82], "Pd105": [7.71, 8.4, 10.62]}}, {"charge": "−2", "unpaired_electrons": 1, "carriers": "on or beside the defect", "correction_included_in_hse06_ev": 0.32, "bonds_of_the_added_Pd": "O at 2.11, O at 2.24, O at 2.24, O at 2.28 Å", "atoms_with_most_spin": [{"atom": "Pd105", "spin": 0.77}], "other_minima": [{"uncorrected_energy_over_this_in_hse06_ev": -0.18, "unpaired_electrons": 1, "carriers": "some spread over the cell"}, {"uncorrected_energy_over_this_in_hse06_ev": 0.61, "unpaired_electrons": 3, "carriers": "some away from the defect"}, {"uncorrected_energy_over_this_in_hse06_ev": 1.05, "unpaired_electrons": 3, "carriers": "some away from the defect"}], "unpaired_electrons_tried_in_either_method": [1, 3], "starts": {"HSE06": 4, "r²SCAN": 16}, "largest_force_ev_per_angstrom": 0.026, "relaxed_positions_of_atoms_that_moved_over_0.15_angstrom": {"In8": [1.45, 9.91, 8.15], "In11": [1.15, 7.44, 5.66], "In18": [8.47, 10.96, 2.34], "In22": [8.03, 2.85, 0.85], "In23": [0.72, 10.69, 3.79], "In27": [9.79, 8.09, 3.3], "In32": [7.41, 5.7, 2.75], "In34": [2.17, 2.64, 3.81], "O47": [2.55, 4.55, 4.53], "O50": [3.29, 8.02, 9.05], "O51": [2.01, 9.69, 2.21], "O52": [2.63, 10.91, 4.55], "O53": [3.35, 3.22, 8.08], "O57": [9.36, 1.4, 2.27], "O61": [5.53, 10.06, 9.32], "O62": [5.64, 6.42, 9.19], "O63": [0.6, 6.81, 3.68], "O66": [4.66, 1.34, 9.3], "O67": [3.46, 5.41, -0.69], "O68": [10.31, 9.88, 2.16], "O70": [8.79, 6.89, 9.3], "O71": [9.58, 6.46, 1.79], "O73": [1.13, 7.58, 0.74], "O74": [6.18, 4.25, 0.49], "O76": [3.74, 2.92, 0.65], "O79": [8.51, 3.94, 2.66], "O83": [7.94, 9.1, 3.51], "O84": [2.26, 8.93, 6.59], "O87": [10.47, 0.84, 5.1], "O93": [8.74, 6.41, 4.26], "O95": [6.83, 7.03, 1.25], "O97": [5.91, 7.08, 3.79], "O98": [10.71, 9.34, 4.8], "Pd105": [7.75, 8.36, 10.64]}}, {"charge": "−3", "unpaired_electrons": 0, "carriers": "some spread over the cell", "bonds_of_the_added_Pd": "O at 1.96, O at 2.04, O at 2.06, O at 2.12 Å", "other_minima": [{"uncorrected_energy_over_this_in_hse06_ev": 0.19, "unpaired_electrons": 2}], "unpaired_electrons_tried_in_either_method": [0, 2], "starts": {"HSE06": 4, "r²SCAN": 17}, "largest_force_ev_per_angstrom": 0.051, "relaxed_positions_of_atoms_that_moved_over_0.15_angstrom": {"In8": [1.45, 9.9, 8.16], "In11": [1.14, 7.42, 5.67], "In18": [8.47, 10.96, 2.34], "In22": [8.05, 2.85, 0.89], "In23": [0.71, 10.68, 3.8], "In27": [9.78, 8.09, 3.31], "In32": [7.44, 5.72, 2.7], "In34": [2.17, 2.65, 3.81], "O47": [2.54, 4.56, 4.54], "O48": [10.45, 6.84, 6.64], "O50": [3.27, 8.06, 9.0], "O51": [2.0, 9.68, 2.22], "O52": [2.62, 10.93, 4.55], "O53": [3.33, 3.22, 8.09], "O57": [9.35, 1.41, 2.27], "O61": [5.54, 10.05, 9.31], "O62": [5.65, 6.49, 9.19], "O63": [0.6, 6.82, 3.69], "O68": [10.29, 9.85, 2.14], "O69": [7.12, 10.11, 0.95], "O71": [9.57, 6.45, 1.8], "O73": [1.17, 7.55, 0.74], "O74": [6.22, 4.32, 0.56], "O79": [8.52, 3.94, 2.69], "O80": [10.46, 10.33, 7.5], "O83": [7.92, 9.13, 3.52], "O84": [2.22, 8.95, 6.56], "O87": [10.47, 0.83, 5.12], "O93": [8.74, 6.44, 4.26], "O94": [8.32, 9.57, 9.17], "O98": [10.69, 9.34, 4.82], "Pd105": [7.72, 8.4, 10.62]}}]}